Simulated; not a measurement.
{"formula": "CoSnO3", "space_group": "R-3", "property": "relaxed structure and formation energy", "method": {"name": "r²SCAN+U (U = 2.3 eV on Co)", "program": "dft", "known_error": "On oxides and halides with a U in our tests, it missed measured formation enthalpies by 0.03 eV per atom and volumes by 1% on average. Its competing phases and elements may have used any of our builds. Put on one zero, their energies agreed within 0.13 meV per atom in nine of ten, but about one magnetic run in fifty ended in another state."}, "notes": ["A learned potential took the relaxation's first steps, and DFT finished it. No distortion of lower symmetry was looked for, except any that an order of spins or orbitals brings, so the crystal may be unstable against one.", "The values with spin–orbit coupling rest on a further run, with no atom moved and the spins started along c. All the others leave it out.", "The hull is built from a list of measured and predicted phases of these elements, in the same method. Most of those were relaxed by a learned potential and then loosely by DFT, which in a few left the potential's cell as it was.", "The energies of the metals with a U, and of O₂, F₂ and Cl₂, each have a shift that is fitted to measured formation enthalpies.", "The formation energy is relative to Co's fitted energy, grey Sn and O₂'s fitted energy.", "The relaxed crystal is itself among the listed phases, one from the Materials Project.", "Its gap is called direct or indirect in the zone of the magnetic cell, which is twice as large as the crystal's primitive cell and folds its bands.", "In our tests on oxides, the gap in r²SCAN with a U missed measured ones by 0.5 eV on average, and was about as often too wide as too narrow.", "r²SCAN+U can choose the wrong magnetic order, or give one to a crystal that really has none."], "caution": "Some of these results are doubtful; see the notes after them.", "structure": {"cell": {"a": 5.306, "c": 14.064}, "sites": [["Co", "6c", 0, 0, 0.1398], ["Sn", "6c", 0, 0, 0.3518], ["O", "18f", 0.0079, 0.3046, 0.2517]], "relaxed_in": "r²SCAN+U (U = 2.3 eV on Co)", "before_relaxation": {"source": "a calculated one from the Materials Project", "space_group": "R-3", "cell": {"a": 5.359, "c": 14.247}, "sites": [["Co", "6c", 0, 0, 0.1415], ["Sn", "6c", 0, 0, 0.3529], ["O", "18f", 0.0053, 0.303, 0.2511]]}}, "values": {"formation_energy_eV_per_atom": -1.647, "energy_above_hull_meV_per_atom": 26, "band_gap_eV": 2.02, "gap_is_direct": false, "least_direct_gap_eV": 2.07, "density_g_per_cm3": 6.56, "volume_Å3_per_atom": 11.43, "magnetic_order": "antiferromagnetic", "kind_of_order_is_decided_in_this_method": true, "net_moment_μB_per_formula_unit": 0.0, "formation_energy_with_spin_orbit_eV_per_atom": -1.643, "band_gap_with_spin_orbit_eV": 2.01, "dimensions_of_bonding": 3, "is_polar": false, "nearest_neighbours_Å": {"Sn–O": 2.04, "Co–O": 2.06}, "neighbours": {"Co": "6 O (3 at 2.06 and 3 at 2.24 Å) [CoO₆ octahedron, angles 76 to 105°]", "Sn": "6 O (3 at 2.04 and 3 at 2.13 Å) [SnO₆ octahedron, angles 81 to 102°]", "O": "2 Sn at 2.04 and 2.13 Å and 2 Co at 2.06 and 2.24 Å"}, "shortest_distances_of_other_pairs_Å": {"Co–Sn": 2.98, "Sn–Sn": 3.11, "Co–Co": 3.15}, "lowest_mixture_of_other_formulas": [{"formula": "SnO2", "space_group": "P4_2/mnm", "share_of_atoms": 0.6, "formation_energy_eV_per_atom": -1.968, "structure_is_from": "the Materials Project"}, {"formula": "CoO", "space_group": "P6_3mc", "share_of_atoms": 0.4, "formation_energy_eV_per_atom": -1.233, "structure_is_from": "the Materials Project"}], "energy_above_that_mixture_meV_per_atom": 26}, "notes_on_the_results": {"notes": ["Through its 6 O, Co shares a face with 1 Sn, edges with 3 Co, and corners with 9 Sn. Through its 6 O, Sn shares a face with 1 Co, edges with 3 Sn, and corners with 9 Co.", "The CoO in the mixture lies 4 meV per atom below its usual form, which is in space group Fm-3m (COD 1533087).", "Another structure of this formula, one from the Materials Project in space group Pnma, lies 30 meV per atom above the crystal.", "Occupations of the d shells' natural orbitals, out of 1 for each spin, with U = 2.3 eV on Co: Co, majority 1.00 × 3, 0.99 × 2 and minority 0.99 × 2, 0.11 × 2, 0.04.", "The electrons with a U may settle in several states, and this is the lowest that a search found in this cell."]}, "run_times": {"relaxation_and_ground_state": ["r²SCAN+U single point, 15 runs: from 5 s (10 atoms, 4×4×4 k-mesh, light settings) to 17 s (10 atoms, 7×7×7 k-mesh, spin-polarised) on 4 vCPUs (AMD EPYC), summing to 2.6 min.", "r²SCAN+U single point, 2 runs (spin-polarised): 11 s (20 atoms, 196 k-points) and 14 s (10 atoms, 392 k-points) on 16 vCPUs (AMD EPYC).", "r²SCAN+U search for the lowest filling of the orbitals, 2 runs (spin-polarised, light settings): 8 s (20 atoms, 16 k-points) and 19 s (10 atoms, 25 k-points) on 4 vCPUs (AMD EPYC).", "r²SCAN+U relaxation (10 atoms, 98 k-points, spin-polarised, 6 steps): 11 s on 16 vCPUs (AMD EPYC).", "r²SCAN+U single point with band energies, 2 runs (20 atoms, 196 k-points, spin-polarised): 12 s (bands at 6 k-points) and 13 s (bands at 46 k-points) on 16 vCPUs (AMD EPYC).", "r²SCAN+U single point with band energies (20 atoms, 32 k-points, bands at 10 k-points, spin-polarised): 13 s on 4 vCPUs (AMD EPYC).", "r²SCAN+U+SOC single point with band energies (20 atoms, 32 k-points, bands at 10 k-points): 17 s on 16 vCPUs (AMD EPYC).", "Together these used 34 vCPU-minutes."]}}